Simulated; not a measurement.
{"formula": "Ge5Te4S", "space_group": "Imm2", "property": "Seebeck coefficient against doping and temperature", "of": {"carriers": "holes"}, "method": {"name": "Boltzmann equation at a constant relaxation time, on r²SCAN's bands with spin–orbit coupling and without rVV10", "program": "The DFT code and BoltzTraP2 26.3.1", "known_error": "In our tests on 18 doped crystals with gaps under 1 eV in r²SCAN, it missed 76 measured coefficients by 24 μV/K in the median, and nine in ten by under 100. Our checks add no k-points between the lines that a note describes, so a value can occasionally be off by several times what they show, above all where many bands cross near an edge, as in a supercell."}, "notes": ["The undoped values hang on the gap, and the coefficient above all on the assumption that electrons and holes have the same relaxation time. At 300 K they hold only for a perfect crystal, since a real one's defects can outnumber so few carriers.", "Each mass is that of one parabolic band with as many holes and the same conductivity or Seebeck coefficient. Those are of the holes alone, and count the undoped crystal's own among them.", "The values without an axis are for grains of all orientations side by side.", "While one sign of carrier conducts, the coefficient depends on how the relaxation time changes with energy, and not on its length. The second set of values has scattering in proportion to the density of states, which in doped crystals missed measurements by more, nearly always falling short, and sometimes had the wrong sign.", "Doping only moves the Fermi level in the static crystal's bands, which is crude at 10²¹ per cm³. Phonon drag and polarons are left out, and whether the crystal can be so doped or so heated isn't calculated."], "caution": "Some of these results are doubtful; see the notes after them.", "values": {"net_doping_per_cm3": [1e+18, 1e+19, 1e+20, 1e+21], "seebeck_coefficient_microvolt_per_K": {"300 K": [320, 164, 86, 37], "600 K": [205, 280, 166, 72], "900 K": [106, 184, 223, 106]}, "seebeck_coefficient_with_scattering_by_density_of_states_microvolt_per_K": {"300 K": [227, 72, 2, 10], "600 K": [230, 160, 40, 19], "900 K": [156, 158, 84, 28]}, "seebeck_coefficient_by_axis_microvolt_per_K": {"a": {"300 K": [320, 165, 68, 24], "600 K": [253, 265, 134, 51], "900 K": [153, 202, 186, 80]}, "b": {"300 K": [298, 156, 230, 48], "600 K": [93, 402, 284, 90], "900 K": [84, 204, 310, 127]}, "c": {"300 K": [325, 163, 63, 29], "600 K": [176, 254, 130, 60], "900 K": [48, 127, 182, 91]}}, "conductivity_over_relaxation_time_1e18_per_ohm_m_s": {"300 K": [0.22, 1.9, 14, 91], "600 K": [0.55, 1.6, 13, 87], "900 K": [2.5, 2.9, 11, 82]}, "conductivity_over_relaxation_time_by_axis_1e18_per_ohm_m_s": {"a": {"300 K": [0.41, 3.6, 25, 92], "600 K": [0.91, 2.9, 20, 87], "900 K": [3.4, 4.2, 16, 82]}, "b": {"300 K": [0.047, 0.35, 5.1, 140], "600 K": [0.27, 0.64, 8.4, 130], "900 K": [2.1, 2.3, 10, 130]}, "c": {"300 K": [0.2, 1.8, 12, 42], "600 K": [0.48, 1.4, 9.4, 41], "900 K": [1.9, 2.2, 7.6, 39]}}, "undoped_seebeck_coefficient_microvolt_per_K": {"300 K": 252, "600 K": 146, "900 K": 95}, "undoped_seebeck_coefficient_with_scattering_by_density_of_states_microvolt_per_K": {"300 K": 443, "600 K": 230, "900 K": 155}, "undoped_seebeck_coefficient_by_axis_microvolt_per_K": {"a": {"300 K": 358, "600 K": 215, "900 K": 145}, "b": {"300 K": -207, "600 K": -12, "900 K": 68}, "c": {"300 K": 255, "600 K": 116, "900 K": 37}}, "undoped_conductivity_over_relaxation_time_1e18_per_ohm_m_s": {"300 K": 0.012, "600 K": 0.5, "900 K": 2.5}, "undoped_conductivity_over_relaxation_time_by_axis_1e18_per_ohm_m_s": {"a": {"300 K": 0.021, "600 K": 0.79, "900 K": 3.4}, "b": {"300 K": 0.0049, "600 K": 0.26, "900 K": 2.1}, "c": {"300 K": 0.011, "600 K": 0.43, "900 K": 1.9}}, "undoped_carriers_of_each_sign_per_cm3": {"300 K": 4.1e+16, "600 K": 2.2e+18, "900 K": 1.3e+19}, "fermi_level_below_the_valence_band_top_eV": {"300 K": [-0.02, 0.05, 0.18, 0.41], "600 K": [-0.08, -0.01, 0.15, 0.4], "900 K": [-0.08, -0.05, 0.1, 0.38]}, "conductivity_mass_in_electron_masses": {"300 K": [0.13, 0.15, 0.21, 0.31], "600 K": [0.18, 0.18, 0.22, 0.33], "900 K": [0.23, 0.23, 0.25, 0.34]}, "seebeck_mass_in_electron_masses": {"300 K": [0.26, 0.32, 0.65, 1.2], "600 K": [0.47, 0.51, 0.77, 1.2], "900 K": [0.75, 0.76, 0.9, 1.3]}, "highest_power_factor_over_relaxation_time_1e10_W_per_m_K2_s": {"300 K": 16, "600 K": 50, "900 K": 93}, "doping_at_that_power_factor_per_cm3": {"300 K": 4e+20, "600 K": 5e+20, "900 K": 7e+20}, "seebeck_coefficient_at_that_power_factor_microvolt_per_K": {"300 K": 59, "600 K": 102, "900 K": 120}, "with_a_coefficient_of_at_least_100_microvolt_per_K": {"highest_power_factor_over_relaxation_time_1e10_W_per_m_K2_s": {"300 K": 7.3}, "doping_at_that_power_factor_per_cm3": {"300 K": 5e+19}, "seebeck_coefficient_at_that_power_factor_microvolt_per_K": {"300 K": 101}}, "gap_of_these_bands_eV": 0.27}, "structure": {"cell": {"a": 4.07, "b": 29.217, "c": 4.345}, "sites": [["Ge", "2a", 0, 0, 0], ["Ge", "4d", 0, 0.2, 0.0633], ["Ge", "4d", 0, 0.4055, 0.0676], ["Te", "4d", 0, 0.099, 0.1328], ["Te", "4d", 0, 0.3021, 0.1307], ["S", "2b", 0, 0.5, 0.1501]], "relaxed_in": "r²SCAN+rVV10", "starting_structure": "a calculated one from the Alexandria database"}, "ground_state": {"method": "r²SCAN+rVV10", "program": "dft", "energy_above_hull_meV_per_atom": 73, "magnetic_order": "none"}, "notes_on_the_results": {"notes": ["The undoped crystal's own electrons and holes change the coefficient by 10 μV/K or more up to 10¹⁹ per cm³ at 600 K and up to 10¹⁹ at 900 K, and the second set's often at heavier doping and lower temperature too. Those values hang on the gap, and on giving electrons and holes the same relaxation time. r²SCAN usually makes a gap too narrow.", "The bands have a gap of 0.27 eV, against a gap of 0.34 eV without spin–orbit coupling.", "The sums count the calculated bands' states within 1.2 eV of the band edges, with BoltzTraP2's limit on the Fermi function's argument (fd._FD_XMAX) set to 60. For the second set, our script finds the mean squared velocity at each energy in bins of 0.005 meV, on up to eight randomly shifted k-meshes.", "BoltzTraP2 interpolated the bands from 2,708 k-points that symmetry leaves distinct, and misses further points near the edges by about 3 meV. The crystal's lattice planes lie up to 14.6 Å apart, so each k-point near a band edge was put on a line of 16 across the zone, at right angles to those planes. As a check, the sums were repeated with lines of half as many, and with a Fourier series that is smoother from one line to the next, and on a coarser mesh of the interpolated bands, each time with other random shifts. That changes the given tables of Seebeck coefficients and conductivities by 4% or less, with a coefficient's size taken as at least 86 μV/K and at most 500.", "The highest power factor is sought among the dopings of 10¹⁷ to 10²¹ per cm³ that give the coefficient the carriers' own sign, and leave the Fermi level within 0.5 eV of the gap. At 300 K its coefficient is under 100 μV/K in size, so the carriers' own conduction of heat would leave a poor thermoelectric.", "The remaining notes are on the crystal's structure and ground state.", "In r²SCAN+rVV10, a gap as narrow as this crystal's is often half the real one, or less."]}, "run_times": {"this_property": ["r²SCAN single point, 2 runs (10 atoms): 12 s (49 k-points) and 18 s (192 k-points) on 4 vCPUs (AMD EPYC).", "r²SCAN single point with band energies (10 atoms, 120 k-points, bands at 128 k-points): 17 s on 16 vCPUs (AMD EPYC).", "r²SCAN single point with band energies, 2 runs (10 atoms, 120 k-points): 21 s (bands at 48 k-points) and 24 s (bands at 63 k-points) on 4 vCPUs (AMD EPYC).", "r²SCAN+SOC single point with band energies, 5 runs (10 atoms, 96 k-points): from 26 s (bands at 44 k-points) to 2.3 min (bands at 255 k-points) on 16 vCPUs (AMD EPYC), summing to 6.4 min.", "r²SCAN+SOC single point with band energies, 8 runs (10 atoms, 96 k-points, bands at 248 k-points): 1.9 to 6.2 min each on 16 vCPUs (Intel Xeon), summing to 27 min.", "BoltzTraP2, band interpolation and Boltzmann transport, 4 runs (10 atoms, 28 bands): from 89 s (1,794 irreducible k-points) to 2.9 min (2,708 irreducible k-points) on 4 vCPUs (AMD EPYC), summing to 9.2 min.", "Together these used 9.7 vCPU-hours."]}}